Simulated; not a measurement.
{"formula": "Cd4ZnSe5", "space_group": "R3m", "property": "Raman spectrum", "method": {"name": "harmonic modes at Γ, from force constants by displacements in r²SCAN+rVV10, and Born charges and Raman tensors by perturbation theory in r²SCAN, with Placzek's formula for a powder's areas at 532 nm and 300 K, off resonance", "program": "The DFT code, with our own scripts for the modes, their symmetries and their areas", "known_error": "In our tests on 40 insulators, half of 110 measured Raman lines were met within 1.4%, and nine in ten within 7%; the line of largest area was the one that is measured strongest in 8 of 10 crystals (whose spectra we took from memory), and no efficiency was set against a measured one."}, "notes": ["Strongest means of largest area. Widths aren't calculated, and a narrow line may stand taller.", "Only a few kinds of bond are examined in naming a mode's motion, so it may also stretch others.", "Stability away from Γ wasn't calculated."], "caution": "Some of these results are doubtful; see the notes after them.", "structure": {"cell": {"a": 4.24, "c": 52.336}, "sites": [["Cd", "3a", 0, 0, 0], ["Cd", "3a", 0, 0, 0.1965], ["Cd", "3a", 0, 0, 0.4018], ["Cd", "3a", 0, 0, 0.5983], ["Zn", "3a", 0, 0, 0.7986], ["Se", "3a", 0, 0, 0.0503], ["Se", "3a", 0, 0, 0.2468], ["Se", "3a", 0, 0, 0.4523], ["Se", "3a", 0, 0, 0.6485], ["Se", "3a", 0, 0, 0.8452]], "relaxed_in": "r²SCAN+rVV10", "starting_structure": "a calculated one from the Alexandria database"}, "values": {"lines_allowed_by_symmetry": 18, "strongest_line_cm-1": 131, "strongest_line_percent_of_area": 24, "strongest_line_efficiency_1e-9_per_cm_per_sr": 55, "total_efficiency_1e-9_per_cm_per_sr": 230, "lines": [{"frequency_cm-1": 23, "symmetry": "E", "area_percent_of_strongest": null, "kinetic_energy_and_motion": "Cd 52%, Se 40%"}, {"frequency_cm-1": 25, "symmetry": "E", "area_percent_of_strongest": null, "kinetic_energy_and_motion": "Cd 62%, Se 38%"}, {"frequency_cm-1": 29, "symmetry": "E", "area_percent_of_strongest": null, "kinetic_energy_and_motion": "Cd 63%, Se 36%"}, {"frequency_cm-1": 41, "symmetry": "E", "area_percent_of_strongest": null, "kinetic_energy_and_motion": "Se 43%, Zn 33%, Cd 24%"}, {"frequency_cm-1": 73, "symmetry": "A1", "area_percent_of_strongest": 27, "kinetic_energy_and_motion": "Cd 63%, Se 37%"}, {"frequency_cm-1": 76, "symmetry": "A1", "area_percent_of_strongest": 19, "kinetic_energy_and_motion": "Cd 44%, Se 42%"}, {"frequency_cm-1": 123, "symmetry": "A1", "area_percent_of_strongest": 11, "kinetic_energy_and_motion": "Cd 80%, Se 20%"}, {"frequency_cm-1": 131, "symmetry": "A1", "area_percent_of_strongest": 100, "kinetic_energy_and_motion": "Cd 42%, Se 31%, Zn 27%"}, {"frequency_cm-1": 165, "symmetry": "E", "area_percent_of_strongest": 37, "kinetic_energy_and_motion": "Se 49%, Zn 49%; stretches Zn–Se"}, {"frequency_cm-1": 173, "symmetry": "E", "area_percent_of_strongest": 86, "kinetic_energy_and_motion": "Se 60%, Cd 39%"}, {"frequency_cm-1": 175, "symmetry": "E", "area_percent_of_strongest": 6, "kinetic_energy_and_motion": "Se 62%, Cd 38%"}, {"frequency_cm-1": 178, "symmetry": "A1", "area_percent_of_strongest": 23, "kinetic_energy_and_motion": "Se 60%, Cd 35%"}, {"frequency_cm-1": 178, "symmetry": "E", "area_percent_of_strongest": 6, "kinetic_energy_and_motion": "Se 64%, Cd 36%"}, {"frequency_cm-1": 181, "symmetry": "E", "area_percent_of_strongest": 8, "kinetic_energy_and_motion": "Se 65%, Cd 35%"}, {"frequency_cm-1": 194, "symmetry": "A1", "area_percent_of_strongest": 38, "kinetic_energy_and_motion": "Se 79%, Cd 20%"}, {"frequency_cm-1": 199, "symmetry": "A1", "area_percent_of_strongest": 7, "kinetic_energy_and_motion": "Se 73%, Cd 26%"}, {"frequency_cm-1": 208, "symmetry": "A1", "area_percent_of_strongest": 30, "kinetic_energy_and_motion": "Se 63%, Cd 36%"}, {"frequency_cm-1": 227, "symmetry": "A1", "area_percent_of_strongest": 24, "kinetic_energy_and_motion": "Se 52%, Zn 42%; stretches Zn–Se"}], "optical_modes_by_where_symmetry_allows_them": {"Raman and infrared": "9A1 + 9E"}, "mean_electronic_permittivity": 6.55}, "ground_state": {"method": "r²SCAN+rVV10", "program": "dft", "energy_above_hull_meV_per_atom": 18, "magnetic_order": "none"}, "notes_on_the_results": {"notes": ["Its lines under 50 cm⁻¹ aren't counted among the strongest, in the shares or in the efficiencies. They lie close to the laser's own line, and their areas go nearly as the inverse square of an unsure frequency. As calculated, and in percent of the strongest line above 50 cm⁻¹, those areas are under 1 at 23, 5 at 25, 3 at 29 and 253 at 41 cm⁻¹.", "The line at 173 cm⁻¹ is 86% as strong as the strongest, so a small error could make them change places.", "In the vibration at 131 cm⁻¹, with the largest move of an atom taken as 0.1 Å, the first-order changes of length include −0.02 to +0.03 Å for Zn–Se (2.44 to 2.54 Å long) and −0.05 to +0.06 Å for Cd–Se (2.62 to 2.64 Å long).", "For the three strongest lines above 50 cm⁻¹, the sites with at least 15% of the kinetic energy are: Zn (27%), Cd2 (22%), Se5 (18%) and Cd3 (17%) in the A1 line at 131 cm⁻¹; Se4 (28%), Cd1 (19%) and Se2 (17%) in the E line at 173 cm⁻¹; Se1 (32%) and Se3 (27%) in the A1 line at 194 cm⁻¹. An element's sites are numbered in the structure's order.", "With a least direct gap of only 1.05 eV in r²SCAN+rVV10, the Raman strengths are rough, and in our test a gap of 1.2 eV gave ZnO the wrong strongest line. They grow fast as a gap narrows, so any error in the gap shows in them, and a laser of 2.33 eV that is near the real gap, or above it, gives other strengths, by resonance.", "Polar modes are given at their transverse frequencies, with only the Raman area that is scattered within about 15 cm⁻¹ of those. Their longitudinal and oblique waves scatter at other frequencies, up to 232 cm⁻¹, and are left out of the lines, the total and the shares.", "The remaining notes are on the crystal's structure and ground state.", "At its size, the gap in r²SCAN+rVV10 is typically 20 to 40% too narrow, by our tests, and can be under half the real one."]}, "run_times": {"this_property": ["r²SCAN+rVV10 finite-difference Γ-point phonons with their ground state (10 atoms, 100 k-points): 1.8 min on 16 vCPUs (AMD EPYC).", "r²SCAN DFPT permittivity and Born charges with their ground state (10 atoms, 100 k-points, 675-point k-mesh for the density and further k-points of its own for the field's response): 94 s on 16 vCPUs (AMD EPYC).", "r²SCAN DFPT Raman tensors and χ⁽²⁾ with their ground state (10 atoms, 49 k-points, 784-point k-mesh for the density and further k-points of its own for the field's response): 38 min on 16 vCPUs (Intel Xeon).", "Together these used 11 vCPU-hours."]}}